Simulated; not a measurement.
{"fragment": "PtF", "formula": "PtF", "face": "Pt(111)", "about": "Part of a network of reactions for the thermal atomic layer deposition of Pt on itself. The slab was cut from the crystal at rev-vdW-DF2's lattice (a = 3.954 Å), and is 6.8 Å thick, with its lowest 50% of atoms held. In rev-vdW-DF2's tests of this slab with Cl, CO and an adatom, a finer k-mesh than the energies' moved an energy of adsorption by up to 0.02 eV (1.5%), a wider cell (where the site was the same) by 0.03 eV (1.7%), and more held layers by 0.04 eV (2.7%), where the percentages are of those energies' mean size.", "method": "Plane-wave PAW DFT. rev-vdW-DF2 made the structures and vibrations, from starts that learned potentials proposed, and r²SCAN+rVV10, optB88-vdW and RPBE are single points on those structures. optB88-vdW is close kin to rev-vdW-DF2, so their agreement shows little, and RPBE has no dispersion, so it binds large fragments too weakly. A star marks what is adsorbed. Each fragment is alone in its cell on a clean face, where a film that grows is crowded and rough. Energies are electronic, with no zero-point energy unless they say so. The slab is Pt76, with its lowest 38 atoms held, in a cell of 1.29 nm² by 25 Å, with a dipole correction. Its k-mesh is 2×2 shifted for structures and 3×3 shifted for energies, which are extrapolated from a Gaussian smearing of 0.2 eV. Each energy had a search for lower electronic states. rev-vdW-DF2's also tested for a magnet, and the other methods have spin only where it found one. Free molecules and solids were relaxed in rev-vdW-DF2 too, in cells and meshes of their own, and each method has one cutoff for them and the slab. Atoms count as bonded within 1.22 times the sum of their covalent radii plus 0.1 Å, and hollows of different stacking aren't told apart. Wavenumbers are with the slab held still, so by the reduced mass the stretch of a bond to one of its atoms is too low, by up to about half where that atom is much the lighter.", "search": "The learned potential PET-MAD relaxed 40 starts, which were made by docking it at random sites. It then tried 16 changes to the lowest. Another learned potential relaxed 48 more starts. DFT relaxed 2 of the proposed structures.", "known_errors": ["Against 9 binding energies of H, O and small molecules on Ru, Rh and Ir, derived from measurements, the mean absolute error was 0.33 eV (29% of the mean size) in rev-vdW-DF2, 0.49 (43%) in r²SCAN+rVV10, 0.33 (29%) in optB88-vdW and 0.29 (25%) in RPBE. In rev-vdW-DF2, all of them were too strong. RPBE's error is mostly that of NH₃ and two alkanes, which it binds too weakly or not at all. In rev-vdW-DF2, 7 differences between them of over 0.2 eV (0.61 on average) were 25% off, and 100% had the right sign. So rev-vdW-DF2 missed our pass mark (0.2 eV and 25%, with differences under 50% off and 85% right in sign). Trends between faces are barely tested. No measured case had a halogen, a precursor or a large ligand, or was on Mo or a compound.", "In all 26 whole reactions that were checked against tabulated enthalpies (of metal halides, carbonyls and RuO₄), all four methods put the way from the gaseous precursor to the film too far uphill, by a mean 1.6 to 1.9 eV a molecule (47% to 57% of the mean size). Their spread doesn't show this error, and how it's shared among the steps is unknown.", "A random 75 early fragments were searched again, about three times as hard and from another seed. In rev-vdW-DF2 that found a state over 0.1 eV lower (3% of a mean formation energy) in 6 of them, by at most 0.8 eV. The larger ones among them had had about 50 to 65 starts on PET-MAD, where later ones have 112."], "formation_energy_eV": {"reaction": "Pt(solid) + HF(g) → PtF* + 0.5 H2(g)", "rev-vdW-DF2": 1.02, "r²SCAN+rVV10": 0.98, "optB88-vdW": 0.93, "RPBE": 0.98, "range": "0.09 eV, 9% of their mean size (0.09 eV without RPBE)", "signs": "agree"}, "in_rev-vdW-DF2": {"bonded": "Pt to 3 Pt", "bonds_to_the_slab_Å": {"Pt1–Pt(s)": [2.56, 2.56, 2.56]}, "own_bonds_Å": {"Pt1–F2": 1.9}, "bader_charge_e": -0.15, "bader_charges_e": {"Pt1": 0.38, "F2": -0.52}, "work_function_eV": {"clean": 5.95, "with_it": 6.42}, "d_band_centre_of_the_bonded_atoms_when_clean_eV": -2.18, "largest_move_of_a_slab_atom_Å": 0.08, "wavenumbers_cm-1": "56 57 93 94 140 581", "poses_and_their_eV_above_it_on_the_structures_mesh": [["Pt to 3 Pt", 0.0], ["Pt to 3 Pt", 0.15]], "structure_Å": "Pt1 0.00 0.00 1.95; F2 0.01 0.02 3.85; Pt(s) -0.67 -1.55 0.03; Pt(s) -1.01 1.35 0.03; Pt(s) 1.68 0.19 0.03"}, "run_times": ["a search for a fragment's poses with the learned potential PET-MAD (78 atoms): 123 s on 16 vCPUs (Intel Xeon).", "relaxations with a learned potential, and not DFT (78 atoms): 10 s on one shared H100.", "rev-vdW-DF2 relaxation of a slab, 3 runs (76 to 78 atoms): 85 to 376 s each on 16 vCPUs (AMD EPYC, Intel Xeon).", "rev-vdW-DF2 single point on a slab, with a search for lower electronic states, 3 runs (76 to 78 atoms): 26 to 1,725 s each on 16 vCPUs (AMD EPYC, Intel Xeon).", "r²SCAN+rVV10 single point on a slab, with a search for lower electronic states, 2 runs (76 to 78 atoms): 201 to 249 s each on 16 vCPUs (AMD EPYC).", "optB88-vdW single point on a slab, with a search for lower electronic states, 2 runs (76 to 78 atoms): 106 to 110 s each on 16 vCPUs (AMD EPYC, Intel Xeon).", "RPBE single point on a slab, with a search for lower electronic states, 2 runs (76 to 78 atoms): 67 to 88 s each on 16 vCPUs (AMD EPYC, Intel Xeon).", "rev-vdW-DF2 force constants of an adsorbate by finite differences in the DFT code (78 atoms): 235 s on 16 vCPUs (AMD EPYC)."]}